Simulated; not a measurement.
{"formula": "Co7O2(AsO6)(AsO4)", "space_group": "Imma", "property": "lattice thermal conductivity", "of": {"temperature_K": 600}, "method": {"name": "the phonons' Boltzmann equation with three-phonon, four-phonon and isotope scattering but none by spins, and wave-like tunnelling between branches, on forces from r²SCAN+U", "program": "The DFT code, phono3py 4.13 and FourPhonon 1.3, with our own scripts for the force constants", "known_error": "In our test of r²SCAN near 300 K on 7 crystals with such strongly damped phonons, it was typically a factor of 1.4 from the measured value, and mostly too low. None of those was a metal or a magnet, or held hydrogen."}, "notes": ["The crystal is taken as perfectly ordered, and any mixing of its elements on one kind of site, as in a solid solution, would usually lower the conductivity, and greatly if their masses differ widely.", "The conductivity is a mean over directions, for the perfect lattice as it is at 0 K, whether or not that survives to this temperature.", "The force constants were fitted to the forces in 36 randomly displaced supercells, with Born charges found by perturbation theory with PBEsol+U, on the crystal as relaxed in that, with a U of 3.32 eV on Co.", "The strongest bonds set the cubic forces' share, which says little of a loosely held atom.", "The carriers' medians are weighted by the heat that each mode carries, and that of the free path needn't be the product of the other two. These medians follow whichever modes still carry the heat, so more scattering can raise them.", "Branches are counted from the lowest at each wavevector.", "The phonons' mesh has 90 wavevectors, and a listed mode's share of the heat is that of all its equivalent wavevectors together. The modes nearest Γ also stand for the longer waves that the mesh misses, so their shares, and those of the lowest frequencies, depend on the mesh.", "Tunnelling between branches is in the conductivity, and is left out of the shares of the heat and of the medians.", "An element's sites are numbered in the order in which the structure lists them.", "The heat capacity and the diffusivity too are the vibrations' alone.", "Wavevectors q are in the reciprocal axes of the conventional cell. After ≡ comes the shortest equivalent one.", "The remaining notes are on the crystal's structure and ground state.", "In our tests on oxides, the gap in r²SCAN with a U missed measured ones by 0.5 eV on average, and was about as often too wide as too narrow.", "r²SCAN+U can choose the wrong magnetic order, or give one to a crystal that really has none."], "caution": "Some of these results are doubtful; see the notes after them.", "structure": {"cell": {"a": 5.841, "b": 18.123, "c": 8.5}, "sites": [["Co", "4c", 0.25, 0.25, 0.25], ["Co", "8g", 0.25, 0.0888, 0.25], ["Co", "8h", 0, 0.0718, 0.6284], ["Co", "8h", 0, 0.1643, 0.9784], ["As", "4a", 0, 0, 0], ["As", "4e", 0, 0.25, 0.621], ["O", "8h", 0, 0.0084, 0.2167], ["O", "8h", 0, 0.1692, 0.2189], ["O", "8h", 0, 0.1726, 0.7331], ["O", "8i", 0.2412, 0.25, 0.5085], ["O", "16j", 0.2182, 0.074, 0.9958]], "relaxed_in": "r²SCAN+U (U = 2.3 eV on Co)", "starting_structure": "a calculated one from the Materials Project"}, "values": {"conductivity_W_per_m_K": 4.2, "conductivity_by_axis_W_per_m_K": null, "isotopically_pure_conductivity_W_per_m_K": 4.2, "conductivity_in_100_nm_grains_W_per_m_K": 3.2, "frequency_below_which_heat_is_carried_in_100_nm_grains_cm-1": {"50%": 78, "90%": 156}, "percent_of_heat_by_the_lowest_three_branches_in_100_nm_grains": 67, "lattice_thermal_diffusivity_mm2_per_s": 1.2, "isochoric_heat_capacity_MJ_per_m3_K": 3.58, "heat_carriers": {"median_free_path_nm": 29, "median_speed_km_per_s": 3.2, "median_lifetime_ps": 8.1, "percent_of_heat_capacity_that_carries_half_the_heat": 0.48}, "frequency_below_which_heat_is_carried_cm-1": {"50%": 63, "90%": 120}, "percent_of_heat_by_frequency_cm-1": {"0 to 40": 9, "40 to 60": 36, "60 to 80": 20, "80 to 100": 18, "100 to 120": 7, "120 to 140": 2, "140 to 160": 2, "160 to 180": 1, "180 to 200": 1, "over 200": 5}, "percent_of_heat_by_branch": {"1": 21, "2": 36, "3": 18, "4": 6, "5": 5, "6": 2, "7 to 126": 12}, "modes_that_carry_the_most_heat": [{"branch": 3, "at": "q = (0, 1/3, 0)", "equivalent_wavevectors": 2, "frequency_cm-1": 44, "speed_km_per_s": 7.1, "lifetime_ps": 22, "percent_of_heat": 5.5}, {"branch": 2, "at": "q = (0, 1/3, 0)", "equivalent_wavevectors": 2, "frequency_cm-1": 20, "speed_km_per_s": 3.3, "lifetime_ps": 88, "percent_of_heat": 4.7}, {"branch": 1, "at": "q = (1/5, 1/3, 0)", "equivalent_wavevectors": 4, "frequency_cm-1": 46, "speed_km_per_s": 3.5, "lifetime_ps": 18, "percent_of_heat": 4.5}, {"branch": 2, "at": "q = (1/5, 1/3, 1/3)", "equivalent_wavevectors": 8, "frequency_cm-1": 63, "speed_km_per_s": 3.6, "lifetime_ps": 8.7, "percent_of_heat": 4.1}, {"branch": 2, "at": "q = (1/5, 1/3, 0)", "equivalent_wavevectors": 4, "frequency_cm-1": 47, "speed_km_per_s": 3.9, "lifetime_ps": 13, "percent_of_heat": 4.1}, {"branch": 2, "at": "q = (1/5, 0, 0)", "equivalent_wavevectors": 2, "frequency_cm-1": 42, "speed_km_per_s": 3.6, "lifetime_ps": 24, "percent_of_heat": 3.9}, {"branch": 3, "at": "q = (1/5, 0, 0)", "equivalent_wavevectors": 2, "frequency_cm-1": 77, "speed_km_per_s": 6.3, "lifetime_ps": 7.4, "percent_of_heat": 3.6}, {"branch": 2, "at": "q = (1/5, 2/3, 0)", "equivalent_wavevectors": 4, "frequency_cm-1": 65, "speed_km_per_s": 3.5, "lifetime_ps": 18, "percent_of_heat": 3.5}], "heat_capacity_weighted_anharmonic_linewidth_percent_of_frequency": 4.3, "cubic_forces_at_classical_thermal_displacements_percent_of_harmonic": 22, "four_phonon_percent_of_heat_carrying_phonons_scattering": 8, "tunnelling_percent_of_conductivity": 19}, "ground_state": {"method": "r²SCAN+U", "program": "dft", "energy_above_hull_meV_per_atom": 0, "magnetic_order": "antiferromagnetic"}, "notes_on_the_results": {"notes": ["Those differ slightly, which adds to the error of any difference between the runs, and can by itself fail a check.", "The values by direction aren't settled, since the mesh of phonons is too coarse for them.", "The forces are those of the antiferromagnetic state that was calculated, at 0 K. Its spins or orbitals then have less symmetry than the crystal, so the fit averages the force constants over their domains, and misses the harmonic forces by 0.8%. Heat that the spins carry is left out, and so is their scattering of phonons. That scattering would lower the lattice's part, above all where the spins are disordered. In our test at 300 K, MnF₂, MnO and MnTe, and NiO and Fe₂O₃ with a U, came out at 0.7 to 1.4 times their measured conductivities, but Cr₂O₃ at 3.4 times.", "The conductivity would be 8% higher without four-phonon scattering, and unchanged in the relaxation-time approximation.", "Our own correction for the longest sound waves, which phono3py's mesh samples poorly, gives 14% of the conductivity.", "The grains' walls are taken to scatter every phonon. The conductivity in grains includes 0.80 W/(m K) of tunnelling, which was calculated again with the walls' scattering added to the modes' widths.", "Tunnelling isn't calculated again for the mean values without four-phonon scattering and with one isotope of each element, but is held at 0.80 W/(m K).", "By the fitted force constants, the lowest optical mode at Γ is 100 cm⁻¹, moving the atoms mostly along a, with 85% of its kinetic energy on Co (66% on Co2 and 13% on Co3) and 15% on O; and the lowest mode of the waves that double the cell, at the zone-boundary point q = (0, 0, 1) ≡ (0, 1, 0), is 52 cm⁻¹, moving the atoms mostly along a, with 55% of its kinetic energy on Co (25% on Co4 and 14% on Co1), 25% on O and 20% on As (20% on As2). A mode can be low because its atoms are heavy, so these shares needn't show which atom is held most loosely.", "At 600 K its phonons are strongly damped. Heat then also shifts their frequencies, which is left out, and can change the value by a third or more.", "A separate calculation of its harmonic spectrum, by frozen waves, found no imaginary mode at its own wavevectors."]}, "run_times": {"this_property": ["Drawing of randomly displaced supercells: 6 s on 4 vCPUs (AMD EPYC).", "r²SCAN+U single point, 39 runs (spin-polarised): from 2.9 min (210 atoms, 2 k-points) to 31 min (168 atoms, 4 k-points) on 16 vCPUs, summing to 6.7 h.", "r²SCAN+U single point, with its SCF unconverged (210 atoms, 2 k-points, spin-polarised): 71 min on 16 vCPUs (Intel Xeon).", "r²SCAN+U single point (210 atoms, 2 k-points, spin-polarised): 2.8 h on 32 vCPUs (Intel Xeon).", "PBEsol+U single point, 3 runs (42 atoms, spin-polarised): from 24 s (24 k-points) to 1.8 min (96 k-points) on 16 vCPUs (Intel Xeon), summing to 3.0 min.", "PBEsol+U search for the lowest filling of the orbitals (42 atoms, 9 k-points, spin-polarised, light settings): 3.4 min on 16 vCPUs (Intel Xeon).", "PBEsol+U relaxation (42 atoms, 24 k-points, spin-polarised, 6 steps): 31 s on 16 vCPUs (AMD EPYC).", "PBEsol+U single point with band energies, 2 runs (42 atoms, 96 k-points, spin-polarised): 79 s (bands at 80 k-points) and 89 s (bands at 16 k-points) on 16 vCPUs.", "PBEsol+U DFPT permittivity and Born charges with their ground state (42 atoms, 48 k-points, 48-point k-mesh for the field's response in a reduced basis, spin-polarised): 25 min on 32 vCPUs (Intel Xeon).", "phono3py and FourPhonon, phonon Boltzmann transport with three-phonon scattering and randomly sampled four-phonon processes, after a fit of force constants to given forces (42 atoms, 90 three-phonon q-points): 8.9 min on 16 vCPUs (AMD EPYC).", "Together these used 234 vCPU-hours."]}}